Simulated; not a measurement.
{"formula": "FrYZnTe3", "space_group": "Cmcm", "property": "orbital make-up of the electronic states", "method": {"name": "r²SCAN+rVV10, with Löwdin's projections of the states", "program": "our DFT code", "known_error": "In our tests on 61 crystals, our DFT code and VASP agreed within 0.05 eV on a centre and 1 point on a share nine times in ten, but another choice of orbitals often changes a share by 10 to 60% of itself, and typically moves a centre by 0.1 eV, or by 0.3 for an early metal's d and 0.7 for a metal's p."}, "notes": ["Our DFT code projects the states on free atoms' orbitals, made orthogonal by Löwdin's method, and our own script averages over energy, so counts and shares are approximate.", "A shell's centre is the mean energy of the middle 80% of its filled states, over all its element's atoms, and its marks are the means around their 10% and 90% points. Its count includes its share of the bonds, so a formally empty shell has one too.", "In our tests against measurement (in arXiv:1505.05245 and arXiv:2007.11150), r²SCAN put the d states of Zn and Cd 1.6 to 3.2 eV too high.", "Energies are from the valence-band top, and states are counted down to −17 eV. A shell may have gaps between its marks, so its centre is a mean and needn't be a level. Weight in a distant band can pull a mark far out, and the centre too.", "The shares of the highest filled and the lowest empty state are means over any states that are degenerate with them. Those within 0.3 eV can differ, since a flatter band nearby can outweigh that state.", "The rest of the states lies in shells that aren't named, such as most elements' outer s, or in no orbital, as between the atoms. Most metals' empty p shells aren't projected on, so their neighbours' counts and shares take in part of that weight.", "The d shell of Y is wide enough to take in part of the neighbours' states, so its weight in the filled states can be too high.", "These states are calculated without spin–orbit coupling, which would split Te 5p.", "The remaining notes are on the crystal's structure and ground state.", "Nearly all the compounds of Fr from which the hull is built are copies of like elements' compounds, so a missing competing phase is likelier than usual.", "The gap in r²SCAN+rVV10 is typically 20 to 30% too narrow, by our tests.", "With spin–orbit coupling a gap in r²SCAN+rVV10 is usually too narrow, so it needn't be nearer the real one than the gap without."], "structure": {"cell": {"a": 4.389, "b": 17.078, "c": 11.652}, "sites": [["Fr", "4c", 0, 0.2567, 0.25], ["Y", "4a", 0, 0, 0], ["Zn", "4c", 0, 0.5402, 0.25], ["Te", "4c", 0, 0.9438, 0.25], ["Te", "8f", 0, 0.3793, 0.557]], "relaxed_in": "r²SCAN+rVV10", "starting_structure": "a guess, made by putting other elements into another crystal's structure, with its cell estimated from like compounds, by learned potentials and a fit to DFT's volumes"}, "values": {"filled_shells": {"Y 4d": {"electrons_per_atom": 1.9, "centre_eV": null, "lower_mark_eV": null, "upper_mark_eV": -1.2}, "Zn 3d": {"electrons_per_atom": 10.0, "centre_eV": -6.91, "lower_mark_eV": -7.0, "upper_mark_eV": -6.8}, "Te 5s": {"electrons_per_atom": 1.8, "centre_eV": -10.58, "lower_mark_eV": -11.2, "upper_mark_eV": -8.4}, "Te 5p": {"electrons_per_atom": 4.9, "centre_eV": -1.9, "lower_mark_eV": -3.8, "upper_mark_eV": -0.7}}, "shares_within_0.3_eV_of_the_valence_band_top_percent": {"Te 5p": 94, "Y 4d": 2, "Zn 3d": 1, "the rest": 2}, "shares_within_0.3_eV_of_the_conduction_band_bottom_percent": {"Y 4d": 66, "Te 5p": 9, "Te 5s": 1, "the rest": 24}, "shares_of_the_highest_filled_state_percent": {"Te 5p": 97, "Zn 3d": 1, "the rest": 1}, "shares_of_the_lowest_empty_state_percent": {"Y 4d": 54, "Te 5p": 8, "Te 5s": 3, "the rest": 35}}, "ground_state": {"method": "r²SCAN+rVV10", "program": "our DFT code", "energy_above_hull_meV_per_atom": 0, "magnetic_order": "none"}, "notes_on_the_results": {"notes": ["Part of Y 4d lies far down, among the s bands, which pull its lower mark down to −9.3 eV, and can pull its centre too, which comes out at −2.72 eV, so neither is given as a value."]}, "run_times": {"this_property": ["Our DFT code, r²SCAN+rVV10 single point with density of states (12 atoms, 108 k-points, 845-point k-mesh for the density of states): 28 s on 16 vCPUs (AMD EPYC)."]}}